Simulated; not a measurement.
{"reaction": "MgCp(NiPr2) → MgCp + NiPr2", "what": "Loss of NiPr2 from (cyclopentadienyl)(diisopropylamido)magnesium as a radical, in the gas", "ligands": {"Cp": "cyclopentadienyl", "NiPr2": "diisopropylamido"}, "about": "Each species is calculated as one uncharged molecule in vacuum, in its lowest form found, whatever its form in a real solid, liquid or vapour. Molecules are chosen to fill series, and some have never been made.", "series": ["Loss of X from MgCpX as a radical, in the gas", "Loss of NiPr2 from Mg(NiPr2)Z as a radical, in the gas"], "method": {"program": "The DFT code, in Gaussian basis sets, with all electrons and scalar relativity (X2C).", "structures": "Shapes, conformers and spins were searched with the learned potential OrbMol-v2. The lowest few of each spin were then relaxed in PBE0-D3(BJ), which also gave the harmonic vibrations. That used x2c-TZVPPall on C and H, and the energies' basis on other atoms.", "energies": "Single points on those structures, each with a search for lower electronic states, in x2c-TZVPPall (quadruple zeta from K on) with added diffuse functions, and with no counterpoise correction. Open shells are unrestricted, and so is a singlet where that lowers it. Each species has the spin that is lowest in ωB97M-V, which is the main method. ωB97M(2) is a double hybrid.", "CCSD(T)": "On restricted Hartree–Fock orbitals, in x2c-TZVPPall, plus MP2's change on going to x2c-QZVPPall with added diffuse functions. Hf to Hg instead have cc-pwCVTZ-PP and cc-pwCVQZ-PP, with core potentials. The valence is correlated, with any shells just under it, and the rest is frozen. It isn't extrapolated to a complete basis.", "thermal_terms": "An ideal gas at 1 bar, of rigid rotors with PBE0-D3(BJ)'s unscaled harmonic vibrations. The entropy of modes under about 100 cm⁻¹ is damped by Grimme's formula. Only one conformer counts, so entropies and free energies of floppy molecules are rough. All the methods share these terms, and the spin–orbit shift.", "charges_and_bond_orders": "Intrinsic charges and spin populations come from the DFT code's own form of intrinsic atomic orbitals, and bond orders are Wiberg–Mayer indices in similar orbitals.", "spin_orbit_coupling": "Only degenerate radicals' first-order lowering is counted, from their PBE0 orbitals, or for a free atom from the DFT code's built-in PBE atom."}, "check_against_measurements": "This reaction counts as unchecked, as the check had too few cases like it. On 36 measured main-group bond enthalpies (nearly all to H, halogens or alkyls, and none of them to Ga or In), ωB97M-V is off by a mean of 10 kJ/mol (3.1%), and passes the marks that were set beforehand.", "check_of_the_search": "Of 139 random reactions that were searched again, with 2.5 times the effort and other random starts, 0 of 263 species and 2 of 32 saddles came out over 4 kJ/mol lower. The largest fall in a barrier was 41 kJ/mol (13%). The reaction enthalpies moved by a mean of 0.1 kJ/mol (0.04%). That leaves out 1 whose repeat hadn't ended.", "products_less_reactants": {"enthalpy_at_298_K_kJ_per_mol": {"ωB97M-V": 306.9, "PBE0-D3(BJ)": 280.5, "r²SCAN-D4": 272.5, "ωB97M(2)": 292.0, "CCSD(T)": 304.0}, "agreement": "The 5 values agree on its sign. They span 34 kJ/mol, or 11% of ωB97M-V's.", "its_parts_kJ_per_mol": {"ωB97M-V electronic energy": 313.0, "spin–orbit shift": 0.0, "PBE0-D3(BJ) zero-point energy": -5.6, "heating to 298 K": -0.5}, "PBE0-D3(BJ)_entropy_at_298_K_J_per_mol_K": 164, "ωB97M-V_Gibbs_energy_at_1_bar_kJ_per_mol": {"298 K": 258, "500 K": 222, "700 K": 186}, "D3(BJ)_dispersion's_part_of_PBE0's_value_kJ_per_mol": 19.9}, "the_broken_bond_in_PBE0-D3(BJ)": {"ligand": "NiPr2", "distances_Å": {"Mg–N": 1.916}, "bond_order": 0.42, "relaxed_force_constant_N_per_m": 244, "ligand's_intrinsic_charge_e": -0.77, "ligand's_Bader_charge_e": -0.84, "electronic_energy_to_part_the_unrelaxed_fragments_kJ_per_mol": 298, "their_relaxation_afterwards_kJ_per_mol": {"the rest": -1, "the ligand": -12}}, "ceilings_on_the_rate": {"method": "A rough ceiling, as no path was searched: the equilibrium constant, times the rate at which the two products would rejoin if every collision of hard spheres 5 Å across did so, and at most kT/h. A barrier to rejoining, a change of spin or the need to line up makes the real rate lower, perhaps by powers of ten. It's the forward rate alone, in the high-pressure limit, so a small molecule at a reactor's pressure can be far slower, and a surface far faster. The rates aren't checked against measurements, and an error of 10 kJ/mol changes one 8-fold at 300 °C. The methods share their entropies, whose error can be tenfold too, and isn't in the spread.", "200 °C": {"log10_of_the_rate_per_s": {"ωB97M-V": -15.3, "PBE0-D3(BJ)": -12.4, "r²SCAN-D4": -11.5, "ωB97M(2)": -13.7, "CCSD(T)": -15.0}, "spread_across_methods_in_powers_of_ten": 3.8, "in_ωB97M-V": {"set_by": "the products' parting", "ΔH_kJ_per_mol": 305, "log10_of_the_prefactor_of_exp(−ΔH/RT)_per_s": 18.3}}, "300 °C": {"log10_of_the_rate_per_s": {"ωB97M-V": -9.4, "PBE0-D3(BJ)": -6.9, "r²SCAN-D4": -6.2, "ωB97M(2)": -8.0, "CCSD(T)": -9.1}, "spread_across_methods_in_powers_of_ten": 3.1, "in_ωB97M-V": {"set_by": "the products' parting", "ΔH_kJ_per_mol": 304, "log10_of_the_prefactor_of_exp(−ΔH/RT)_per_s": 18.3}}, "400 °C": {"log10_of_the_rate_per_s": {"ωB97M-V": -5.2, "PBE0-D3(BJ)": -3.1, "r²SCAN-D4": -2.5, "ωB97M(2)": -4.0, "CCSD(T)": -4.9}, "spread_across_methods_in_powers_of_ten": 2.7, "in_ωB97M-V": {"set_by": "the products' parting", "ΔH_kJ_per_mol": 302, "log10_of_the_prefactor_of_exp(−ΔH/RT)_per_s": 18.3}}}, "species": [{"species": "MgCp(NiPr2)", "name": "(cyclopentadienyl)(diisopropylamido)magnesium", "formula": "C11H19MgN", "spin": "singlet", "starts_relaxed": {"by the learned potential": 32, "by DFT, until clearly higher": 1}, "in_PBE0-D3(BJ)": {"bonds_to_the_centre": [{"ligand": "Cp", "count": 1, "binds": "by 5 of its 5 possible donor atoms", "distances_Å": {"Mg–C": [2.318, 2.318, 2.319, 2.319, 2.319]}, "sum_of_those_bonds'_orders": 0.3, "ligand's_intrinsic_charge_e": -0.9}, {"ligand": "NiPr2", "count": 1, "distances_Å": {"Mg–N": 1.916}, "bond_order": 0.42, "relaxed_force_constant_N_per_m": 244, "ligand's_intrinsic_charge_e": -0.77}], "angles_degrees": {"Cp–Mg–N": [180]}, "centre's_charge_e": {"intrinsic": 1.67, "Bader": 1.69}, "dipole_moment_D": 0.28, "highest_filled_level_eV": -5.21, "orbital_gap_eV": 4.88, "zero_point_energy_kJ_per_mol": 727.6, "entropy_at_298_K_J_per_mol_K": 521, "strongest_harmonic_infrared_bands_[cm⁻¹,km/mol]": [[801, 284], [1228, 162], [2932, 112], [3004, 79], [3121, 156]], "atoms_Å": "Mg 0.000 0.000 0.000; C 1.647 1.570 -0.440; C 0.423 2.080 -0.933; C -0.020 1.225 -1.969; C 0.929 0.187 -2.116; C 1.960 0.400 -1.171; H 2.247 2.008 0.344; H -0.075 2.975 -0.592; H -0.918 1.351 -2.556; H 0.885 -0.617 -2.836; H 2.840 -0.212 -1.043; C -2.883 -0.603 -0.080; C -2.378 -1.254 1.197; C -3.148 -0.702 2.394; N -0.952 -1.054 1.286; C -0.280 -1.689 2.393; C 1.183 -1.279 2.375; C -0.388 -3.212 2.382; H -3.956 -0.746 -0.217; H -2.381 -1.023 -0.959; H -2.702 0.480 -0.055; H -2.621 -2.327 1.121; H -4.223 -0.865 2.280; H -2.841 -1.182 3.325; H -2.966 0.372 2.494; H -0.692 -1.341 3.356; H 1.740 -1.708 3.210; H 1.286 -0.190 2.436; H 1.666 -1.628 1.453; H -1.426 -3.541 2.440; H 0.040 -3.611 1.458; H 0.144 -3.651 3.231"}}, {"species": "MgCp", "name": "(cyclopentadienyl)magnesium", "formula": "C5H5Mg", "spin": "doublet", "⟨S²⟩_in_ωB97M-V": 0.75, "starts_relaxed": {"by the learned potential": 24, "by DFT, until clearly higher": 1}, "in_PBE0-D3(BJ)": {"bonds_to_the_centre": [{"ligand": "Cp", "count": 1, "binds": "by 5 of its 5 possible donor atoms", "distances_Å": {"Mg–C": [2.349, 2.349, 2.351, 2.352, 2.353]}, "sum_of_those_bonds'_orders": 0.27, "ligand's_intrinsic_charge_e": -0.94}], "centre's_charge_e": {"intrinsic": 0.94, "Bader": 0.89}, "centre's_intrinsic_spin_population": 0.94, "dipole_moment_D": 0.46, "highest_filled_level_eV": -4.89, "orbital_gap_eV": 2.96, "zero_point_energy_kJ_per_mol": 219.4, "entropy_at_298_K_J_per_mol_K": 295, "strongest_harmonic_infrared_bands_[cm⁻¹,km/mol]": [[383, 48], [802, 247], [1033, 30], [1156, 8], [1470, 5]], "atoms_Å": "Mg 0.000 0.000 0.000; C -0.815 2.184 -0.316; C 0.221 2.251 0.643; C 1.426 1.867 0.013; C 1.135 1.562 -1.337; C -0.250 1.758 -1.540; H -1.852 2.436 -0.150; H 0.114 2.563 1.672; H 2.402 1.834 0.474; H 1.850 1.255 -2.087; H -0.779 1.628 -2.472"}}, {"species": "NiPr2", "name": "diisopropylaminyl radical", "formula": "C6H14N", "smiles": "CC(C)[N]C(C)C", "spin": "doublet", "⟨S²⟩_in_ωB97M-V": 0.754}], "run_times": ["search over shapes, conformers and spins, with the learned potential OrbMol-v2, 3 runs (11 to 32 atoms): 19 to 214 s each on 4 vCPUs (AMD EPYC).", "PBE0-D3(BJ) relaxations and vibrations, in the DFT code (32 atoms): 241 s on 16 vCPUs (AMD EPYC).", "single points in four functionals, with PBE0's charges and bond orders, in the DFT code (32 atoms): 189 s on 16 vCPUs (AMD EPYC).", "PBE0-D3(BJ) relaxations and vibrations, in the DFT code (11 atoms): 46 s on 4 vCPUs (AMD EPYC).", "single points in four functionals, with PBE0's charges and bond orders, in the DFT code (11 atoms): 67 s on 4 vCPUs (AMD EPYC).", "PBE0-D3(BJ) relaxations and vibrations, in the DFT code (21 atoms): 71 s on 8 vCPUs (AMD EPYC).", "single points in four functionals, with PBE0's charges and bond orders, in the DFT code (21 atoms): 65 s on 8 vCPUs (AMD EPYC).", "CCSD(T) in a triple-zeta basis, and MP2 in a quadruple-zeta one, in the DFT code (32 atoms): 72 s on one H200.", "CCSD(T) in a triple-zeta basis, and MP2 in a quadruple-zeta one, in the DFT code (11 atoms): 84 s on 16 vCPUs (AMD EPYC).", "CCSD(T) in a triple-zeta basis, and MP2 in a quadruple-zeta one, in the DFT code, in which at least one calculation stopped for want of memory (21 atoms): 104 s on 16 vCPUs (AMD EPYC).", "CCSD(T) in a triple-zeta basis, and MP2 in a quadruple-zeta one, in the DFT code (21 atoms): 586 s on 32 vCPUs (AMD EPYC).", "PBE0-D3(BJ) single points of the two unrelaxed fragments, in the DFT code (21 atoms): 14 s on 8 vCPUs (AMD EPYC)."]}